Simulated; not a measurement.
{"formula": "CuZn2InS4", "space_group": "I-42m", "property": "point defect", "of": {"defect": "Cu vacancy"}, "method": {"name": "HSE06 supercell at one k-point, with the atoms held where r²SCAN left them after a search in PBEsol, and corrected for its size", "program": "VASP 6.6.1, with our DFT code for the band gap and the permittivities, and pydefect 0.10.1 for the correction"}, "notes": ["Charges from +1 to −1 were calculated, in a supercell of 48 atoms whose images lie 10.2 Å apart. There, at one mean-value k-point, away from Γ, VASP relaxed six defect structures with PBEsol, and then, with r²SCAN, the best at each charge that the defect held. A relaxation stops, often at its first step in the second functional, once it is predicted to gain under 4 meV more in the first or 8 meV in the second, and that gain is counted. One that runs out of steps may have up to 50 meV left. The size correction (after Kumagai and Oba) uses a static permittivity of 9.5 to 9.8 by axis.", "A shallow level's depth isn't the hybrid's own, since the model takes its mass and permittivity from the study in r²SCAN.", "The remaining notes are on the crystal's structure and ground state.", "r²SCAN puts Cu's and Ag's filled d levels too high, so such a compound's gap is typically 0.6 to 1.1 eV too narrow, and can close."], "caution": "Some of these results are doubtful; see the notes after them.", "structure": {"cell": {"a": 5.454, "c": 10.958}, "sites": [["Cu", "2a", 0, 0, 0], ["Zn", "4d", 0, 0.5, 0.25], ["In", "2b", 0, 0, 0.5], ["S", "8i", 0.2362, 0.2362, 0.1286]], "relaxed_in": "r²SCAN", "starting_structure": "a calculated one from the Materials Project"}, "values": {"host_band_gap_eV": 2.04, "stable_charges": [0, -1], "transition_levels": [{"charges": "0/-1", "above_valence_band_eV": 0.13, "below_conduction_band_eV": 1.91, "kind": "shallow acceptor"}]}, "ground_state": {"method": "r²SCAN", "program": "our DFT code", "energy_above_hull_meV_per_atom": 5, "magnetic_order": "none"}, "notes_on_the_results": {"notes": ["VASP then ran HSE06 on two of the defect's structures and on the perfect cell, with the atoms held. Those are the states that were stable in r²SCAN or might become so, and the hybrid hasn't tested any other charge. The valence-band top is the perfect cell's highest level, moved by r²SCAN's step from its k-point to the true top, and the gap of 2.0 eV is HSE06's by our DFT code.", "As the Fermi level rises through the gap, the defect's charge goes from 0 to −1. (0/−1) is shallow: no deeper state of its hole was found, and a hydrogen-like model with a calculated band mass of 0.88 free-electron masses binds it by roughly 0.13 eV. No positive state was found to be stable in the gap.", "Counting from the valence-band top, the study from r²SCAN's energies, in the same gap, has (0/−1) shallow, about 0.13 eV from the valence-band top by a hydrogen-like model.", "At a charge of −1, its 4 nearest S (at first 2.30 Å away) move about 0.05 Å inwards.", "In HSE06 some of the charge is in a band at a charge of 0, so that state is left out.", "These further numbers aren't settled. A state at a charge of 0 isn't counted, since some of the charge is in a band. If it is counted, then by HSE06's own states, at 0 and −1, (0/−1) lies 0.13 eV above the valence-band top. The energy of so spread a hole depends on the cell. At its one k-point, the perfect crystal's highest filled level lies 0.17 eV below the valence-band top, and the hole gains up to 0.13 eV by exchange with itself."], "on_the_method": {"known_error": "This sort of defect wasn't checked systematically, but donors' levels deeper than 0.1 eV were 0.3 eV from measured ones on average, and anion vacancies' 0.5 eV."}}, "run_times": {"this_property": ["Our DFT code, r²SCAN single point (8 atoms, 75 k-points): 5 s on 4 vCPUs (Intel Xeon 6975P-C).", "Our DFT code, HSE06 single point (8 atoms, 5×5×5 k-mesh): 33 s on 16 vCPUs (AMD EPYC).", "Our DFT code, r²SCAN single point with band energies (8 atoms, 147 k-points, bands at 4 k-points): 5 s on 4 vCPUs (Intel Xeon 6975P-C).", "Our DFT code, r²SCAN DFPT Γ-point phonons, permittivity and Born charges with their ground state (8 atoms, 147 k-points, further k-points of its own for the field's response): 79 s on 4 vCPUs (Intel Xeon 6975P-C).", "pydefect, finite-size charge corrections, 6 runs: 2 s each on 4 vCPUs, summing to 12 s.", "Its runs, timed or not, include those on the perfect crystal, and the semilocal search for the defect's structures."]}}